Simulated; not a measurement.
{"formula": "Pr3NbO4Cl6", "space_group": "P6_3/m", "property": "electronic permittivity and Born charges", "method": {"name": "HSE06 perturbation theory, with the ions held, on the structure from r²SCAN", "program": "our DFT code", "known_error": "In our tests of HSE06 on 19 crystals without moments, the electronic permittivity was typically 2% from the measured one, and at worst 35% too low, but no tested crystal had 4f in the core."}, "notes": ["The indices and the reflectance, at normal incidence, hold well below the gap and above the vibrations, and the polarisability is by Clausius and Mossotti's relation. A single permittivity is a mean over directions, and the single index and the reflectance follow from the mean electronic permittivity. The principal indices are listed lowest first, and the birefringence is their spread.", "Tensors have x along a and y in the plane of a and b, and a Born tensor is that of the atom at its site's listed position, with a row for each direction of the field. An element's sites are numbered in the structure's order.", "The remaining notes are on the crystal's structure and ground state.", "Pr is calculated as trivalent, with its 4f electrons held in the core, so their moment and levels are left out. Its PAW file is pslibrary's, regenerated with an added f projector that was set by agreement with VASP.", "Pr's filled 4f level can really lie above the anions' bands, and narrow the gap greatly.", "The gap in r²SCAN is usually too narrow, unless a real 4f level lies inside it."], "caution": "Some of these results are doubtful; see the notes after them.", "values": {"electronic_permittivity": 3.83, "refractive_index": 1.96, "principal_refractive_indices": [1.925, 1.925, 2.018], "birefringence": 0.093, "reflectance_below_the_gap": 0.105, "electronic_polarisability_Å3_per_formula_unit": 32.8, "electronic_permittivity_tensor": [[3.71, 0, 0], [0, 3.71, 0], [0, 0, 4.07]], "born_charges_e": [{"site": "Pr", "mean": 4.11, "tensor": [[3.53, 0.05, 0], [0.04, 4.23, 0], [0, 0, 4.58]]}, {"site": "Nb", "mean": 6.29, "tensor": [[5.15, 0.11, 0], [-0.11, 5.15, 0], [0, 0, 8.57]]}, {"site": "O1", "mean": -3.08, "tensor": [[-1.44, -0.04, 0], [0.04, -1.44, 0], [0, 0, -6.36]]}, {"site": "O2", "mean": -2.54, "tensor": [[-3.75, 0.39, 0], [0.5, -1.12, 0], [0, 0, -2.75]]}, {"site": "Cl1", "mean": -1.32, "tensor": [[-1.76, -0.26, 0], [-0.39, -0.83, 0], [0, 0, -1.38]]}, {"site": "Cl2", "mean": -1.32, "tensor": [[-1.5, 0.11, 0], [0.2, -1.26, 0], [0, 0, -1.19]]}]}, "structure": {"cell": {"a": 12.829, "c": 3.978}, "sites": [["Pr", "6h", 0.3966, 0.115, 0.25], ["Nb", "2c", "1/3", "2/3", 0.25], ["O", "2d", "2/3", "1/3", 0.25], ["O", "6h", 0.2012, 0.6925, 0.25], ["Cl", "6h", 0.1018, 0.2479, 0.25], ["Cl", "6h", 0.4445, 0.3734, 0.25]], "relaxed_in": "r²SCAN", "starting_structure": "a calculated one from the Materials Project"}, "ground_state": {"method": "r²SCAN", "program": "our DFT code", "energy_above_hull_meV_per_atom": 9, "magnetic_order_without_4f_moments": "none"}, "notes_on_the_results": {"notes": ["The field's k-mesh was a little too coarse. So HSE06's response is corrected by two thirds of the change that r²SCAN shows from that mesh to a converged one, since HSE06's electronic permittivity changed by about that share in our tests. Uncorrected, the mean electronic permittivity is 3.82.", "The structure's stability wasn't tested in HSE06. In r²SCAN a vibration at Γ is imaginary, at 108i cm⁻¹."]}, "run_times": {"this_property": ["Our DFT code, HSE06 single point (28 atoms, 16 k-points): 2.6 min on 16 vCPUs (Intel Xeon).", "Our DFT code, HSE06 DFPT permittivity and Born charges with their ground state (28 atoms, 16 k-points): 16 min on 32 vCPUs (AMD EPYC).", "Our DFT code, r²SCAN DFPT permittivity and Born charges with their ground state, 2 runs (28 atoms): 2.1 min (16 k-points) and 7.9 min (24 k-points, 128-point k-mesh for the field's response in a reduced basis) on 16 vCPUs.", "Together these used 12 vCPU-hours."]}}